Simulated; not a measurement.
{"formula": "LiBeP", "space_group": "P4/nmm", "property": "phonon spectrum", "method": {"name": "harmonic phonons by finite displacements in r²SCAN", "program": "The DFT code for the forces and phonopy 4.13 for the interpolation, with our own scripts for the force constants and sums", "known_error": "In our tests of r²SCAN on insulators without moments, the highest optical frequency at Γ, without any longitudinal shift, was typically 1.3% from the measured one (91 crystals) and the entropy at 298 K 1.2% (62), with nine in ten within about 6 and 4%, but one soft polar mode was 30% too low."}, "notes": ["The force constants are from frozen waves at 15 distinct wavevectors, on a superlattice that is at least 18 Å across.", "The LO–TO splitting is from Born charges and ε∞ found by perturbation theory with r²SCAN.", "The optical frequencies at Γ are without the shift of the longitudinal modes.", "The sums over the modes are given whether or not the crystal survives to each temperature, and leave out anharmonicity and thermal expansion.", "An instability between the calculated wavevectors could be missed, as could a weak one to a uniform strain.", "The Debye temperature is that of a Debye spectrum with the same mean frequency, and can lie far from the usual one, which rests on the sound waves.", "The dispersion's lines are in the reciprocal axes of the conventional cell, and run from Γ up to the wave that doubles the primitive cell. A point with * is interpolated, which is least sure for the lowest branches, and can make a real mode imaginary. At ζ = 0 the longitudinal modes have their shift for that direction.", "The remaining notes are on the crystal's structure and ground state.", "The gap in r²SCAN is typically 20 to 30% too narrow, by our tests."], "values": {"has_imaginary_modes": false, "highest_frequency_cm-1": 642, "optical_frequencies_at_gamma_cm-1": [207, 207, 229, 229, 281, 281, 323, 332, 372, 431, 431, 449, 481, 481, 632], "highest_longitudinal_frequency_at_gamma_cm-1": 638, "frequencies_at_zone_boundary_cm-1": {"Z": [93, 93, 159, 172, 172, 258, 258, 263, 263, 300, 355, 421, 433, 433, 450, 479, 479, 642], "X": [170, 170, 212, 212, 247, 247, 258, 258, 304, 304, 367, 367, 448, 448, 469, 469, 552, 552], "R": [170, 170, 173, 173, 240, 240, 249, 249, 335, 335, 366, 366, 457, 457, 473, 473, 570, 570], "M": [200, 200, 239, 239, 261, 261, 278, 278, 331, 331, 346, 346, 414, 414, 442, 442, 565, 565], "A": [203, 203, 238, 238, 247, 247, 281, 281, 340, 340, 348, 348, 414, 414, 442, 442, 557, 557]}, "dispersion_cm-1": {"(ζ, 0, 0)": {"ζ = 0": [0, 0, 0, 207, 207, 229, 265, 281, 281, 323, 332, 372, 431, 449, 481, 481, 531, 632], "ζ = 1/8*": [36, 54, 107, 210, 231, 231, 264, 274, 284, 324, 329, 371, 433, 443, 480, 481, 535, 613], "ζ = 1/4": [81, 113, 189, 214, 240, 252, 258, 258, 303, 318, 329, 373, 428, 442, 476, 478, 548, 578], "ζ = 3/8*": [128, 168, 203, 227, 246, 248, 255, 257, 302, 309, 351, 374, 431, 457, 465, 475, 554, 557], "ζ = 1/2": [170, 170, 212, 212, 247, 247, 258, 258, 304, 304, 367, 367, 448, 448, 469, 469, 552, 552]}, "(ζ, ζ, 0)": {"ζ = 0": [0, 0, 0, 207, 207, 229, 265, 281, 281, 323, 332, 372, 431, 449, 481, 481, 531, 632], "ζ = 1/8*": [74, 102, 120, 231, 232, 234, 268, 271, 286, 325, 326, 370, 421, 453, 473, 485, 531, 593], "ζ = 1/4": [142, 166, 220, 230, 236, 260, 267, 281, 310, 312, 331, 368, 409, 447, 452, 483, 537, 538], "ζ = 3/8*": [192, 195, 210, 240, 264, 267, 275, 286, 319, 335, 335, 352, 408, 427, 448, 454, 550, 555], "ζ = 1/2": [200, 200, 239, 239, 261, 261, 278, 278, 331, 331, 346, 346, 414, 414, 442, 442, 565, 565]}, "(0, 0, ζ)": {"ζ = 0": [0, 0, 0, 207, 207, 229, 229, 281, 281, 332, 372, 417, 431, 431, 449, 481, 481, 638], "ζ = 1/8*": [30, 30, 55, 201, 201, 232, 232, 280, 280, 332, 364, 419, 431, 431, 449, 481, 481, 637], "ζ = 1/4*": [59, 59, 106, 189, 189, 240, 240, 276, 276, 326, 354, 422, 432, 432, 449, 481, 481, 638], "ζ = 3/8*": [83, 83, 144, 178, 178, 250, 250, 269, 269, 309, 354, 421, 433, 433, 449, 479, 479, 640], "ζ = 1/2": [93, 93, 159, 172, 172, 258, 258, 263, 263, 300, 355, 421, 433, 433, 450, 479, 479, 642]}}, "density_of_states": {"bin_width_cm-1": 40, "percent_of_modes": [0, 1, 2, 4, 7, 13, 18, 8, 11, 4, 7, 13, 3, 7, 2, 1, 0]}, "mean_frequency_cm-1": 333, "mean_frequency_by_element_cm-1": {"Li": 279, "Be": 444, "P": 276}, "debye_temperature_of_the_mean_frequency_K": 639, "widest_gap_cm-1": 0, "zero_point_energy_meV_per_atom": 61.9, "vibrational_free_energy_meV_per_atom": {"50 K": 62, "100 K": 61, "200 K": 54, "298 K": 40, "600 K": -43, "1000 K": -208}, "vibrational_entropy_J_per_K_mol_atoms": {"50 K": 0.4, "100 K": 2.8, "200 K": 10.7, "298 K": 17.8, "600 K": 33.3, "1000 K": 45.5}, "isochoric_heat_capacity_J_per_K_mol_atoms": {"50 K": 1.3, "100 K": 6.8, "200 K": 15.8, "298 K": 19.9, "600 K": 23.5, "1000 K": 24.4}, "isochoric_specific_heat_at_298_K_J_per_g_K": 1.27, "mean_on_site_force_constant_N_per_m": {"Li": 34, "Be": 111, "P": 160}, "rms_displacement_along_one_axis_at_298_K_Å": {"Li": 0.136, "Be": 0.093, "P": 0.078}, "rms_displacement_along_one_axis_at_0_K_Å": {"Li": 0.097, "Be": 0.069, "P": 0.049}, "rms_displacement_by_axis_at_298_K_Å": {"Li": {"c": 0.118, "perpendicular to c": 0.144}, "Be": {"c": 0.095, "perpendicular to c": 0.091}, "P": {"c": 0.078, "perpendicular to c": 0.078}}}, "structure": {"origin_choice": 2, "cell": {"a": 3.608, "c": 6.003}, "sites": [["Li", "2c", 0.25, 0.25, 0.3535], ["Be", "2a", 0.75, 0.25, 0], ["P", "2c", 0.25, 0.25, 0.783]], "relaxed_in": "r²SCAN", "starting_structure": "a measured one from the Crystallography Open Database"}, "ground_state": {"method": "r²SCAN", "program": "dft", "energy_above_hull_meV_per_atom": 0, "magnetic_order": "none"}, "notes_on_the_results": {"notes": ["The zone's boundary is listed only where a wave doubles the cell. The softest mode there has 72% of its kinetic energy on P and 24% on Be, and moves the atoms mostly perpendicular to c.", "The spectrum has no gap wider than 6 cm⁻¹."]}, "run_times": {"this_property": ["r²SCAN single point, 7 runs (6 atoms, 512 k-points): 8 to 17 s each on 4 vCPUs (AMD EPYC), summing to 1.8 min.", "r²SCAN single point, 52 runs: from 6 s (12 atoms, 256 k-points) to 30 s (48 atoms, 64 k-points) on 16 vCPUs (AMD EPYC), summing to 15 min.", "r²SCAN DFPT permittivity and Born charges with their ground state (6 atoms, 192 k-points, 1,152-point k-mesh for the density and further k-points of its own for the field's response): 75 s on 4 vCPUs (AMD EPYC 7R43).", "phonopy, phonon spectrum and thermal properties from given force constants (6 atoms): 3 s on 4 vCPUs (Intel Xeon).", "phonopy, phonon density of states from given force constants (6 atoms): 3 s on 4 vCPUs (Intel Xeon).", "phonopy, phonon dispersion from given force constants (6 atoms): 3 s on 4 vCPUs (Intel Xeon).", "Together these used 4.2 vCPU-hours."]}}